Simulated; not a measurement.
{"formula": "C", "space_group": "P6_3/mmc", "property": "relaxed structure and ground state", "method": {"name": "PBE", "program": "dft", "in_general": "The crystal is relaxed with density functional theory in a plane-wave PAW code, using PBE, a GGA functional, with spin. DFT starts from a learned potential's guess (PET-MAD or PET-OMat) where that lies near the starting structure, and from the starting structure too where the guess goes far. A few collinear magnetic orders are tried wherever a moment survives, and the relaxation keeps the starting symmetry unless such an order lowers it. All this is at 0 K, for perfectly ordered crystals, without zero-point energy, spin–orbit coupling, a Hubbard U or long-range dispersion forces."}, "caution": "Some of these results are doubtful; see the notes after them.", "values": {"volume_Å3_per_atom": 11.53, "density_g_per_cm3": 1.73, "formation_energy_eV_per_atom": 0.0, "band_gap_eV": 0.0, "magnetic_order": "none"}, "structure": {"cell": {"a": 2.467, "c": 8.751}, "sites": [["C", "2b", 0, 0, 0.25], ["C", "2c", "1/3", "2/3", 0.25]], "relaxed_in": "PBE", "starting_structure": "a measured one from the Crystallography Open Database", "before_relaxation": {"space_group": "P6_3/mmc", "cell": {"a": 2.464, "c": 6.711}, "sites": [["C", "2b", 0, 0, 0.25], ["C", "2c", "1/3", "2/3", 0.25]]}}, "measured": ["Measured at an unlisted temperature: a = 2.464 Å and c = 6.711 Å (Trucano and Chen, Nature, 1975; COD 9011577). The relaxed volume is 30.7% larger."], "notes_on_the_results": {"notes": ["Relaxed C: space group P6_3/mmc, 4 atoms in the primitive cell, 11.53 Å³ per atom, 1.73 g/cm³", "Neighbours: C1 has 3 C at 1.42 Å. C2 has 3 C at 1.42 Å.", "The strongest bonds, judged by their lengths, form layers, and the shortest contact between those is C–C at 4.38 Å.", "DFT ends in this structure both from the starting structure and from a learned potential's guess.", "Formation energy: 0.000 eV per atom, from graphite (space group P6_3/mmc).", "Magnetism: no moments survive from a start with parallel spins.", "Band gap (PBE): none, or under 0.05 eV, as the valence and conduction bands touch or nearly do. The density of states at the Fermi level, averaged over about 0.1 eV, is under 0.02 per eV per atom."], "on_the_method": {"caveats": ["Its layers, chains or molecules are all but unbound in this functional, so its volume probably depends on where the relaxation stopped."]}}, "run_times": {"this_calculation": ["PBE single point, 2 runs (4 atoms, spin-polarised): 1 s (243 k-points) and 1 s (324 k-points) on 4 vCPUs (AMD EPYC).", "PBE relaxation, 5 runs (4 atoms): from 1 s (1,125 k-points, 2 steps) to 30 s (5,832 k-points, 9 steps) on 4 vCPUs (AMD EPYC), summing to 48 s.", "PBE single point with band energies, 4 runs (4 atoms, 1,280 k-points): from 1 s (bands at 6 k-points) to 4 s (bands at 1,149 k-points) on 4 vCPUs (AMD EPYC), summing to 8 s.", "Together these used 3.9 vCPU-minutes."]}}